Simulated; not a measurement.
{"formula": "C12H16Cl2CuN4O8", "space_group": "P-1", "property": "orbital make-up of the electronic states", "method": {"name": "r²SCAN+rVV10, with Löwdin's projections of the states", "program": "our DFT code", "known_error": "In our tests on 61 crystals, our DFT code and VASP agreed within 0.05 eV on a centre and 1 point on a share nine times in ten, but another choice of orbitals often changes a share by 10 to 60% of itself, and typically moves a centre by 0.1 eV, or by 0.3 for an early metal's d and 0.7 for a metal's p."}, "notes": ["Our DFT code projects the states on free atoms' orbitals, made orthogonal by Löwdin's method, and our own script averages over energy, so counts and shares are approximate.", "A shell's centre is the mean energy of the middle 80% of its filled states, over all its element's atoms, and its marks are the means around their 10% and 90% points. Its count includes its share of the bonds, so a formally empty shell has one too.", "Energies are from the valence-band top, and states are counted down to −12 eV. A shell may have gaps between its marks, so its centre is a mean and needn't be a level. Weight in a distant band can pull a mark far out, and the centre too.", "The shares of the highest filled and the lowest empty state are means over any states that are degenerate with them. Those within 0.3 eV can differ, since a flatter band nearby can outweigh that state.", "The rest of the states lies in shells that aren't named, such as most elements' outer s, or in no orbital, as between the atoms. Most metals' empty p shells aren't projected on, so their neighbours' counts and shares take in part of that weight.", "The remaining notes are on the crystal's structure and ground state.", "Without a U, the gap in r²SCAN+rVV10 of a compound with moments on an open d shell can be several times too narrow.", "r²SCAN+rVV10 can choose the wrong magnetic order, or give one to a crystal that really has none."], "caution": "Some of these results are doubtful; see the notes after them.", "structure": {"cell": {"a": 7.564, "b": 7.759, "c": 7.763, "alpha": 106.01, "beta": 109.85, "gamma": 94.92}, "sites": [["N", "2i", 0.04, 0.8938, 0.7547], ["N", "2i", 0.1866, 0.2399, 0.1039], ["H", "2i", 0.0656, 0.6601, 0.2608], ["H", "2i", 0.112, 0.3323, 0.0565], ["H", "2i", 0.2103, 0.445, 0.6625], ["H", "2i", 0.3027, 0.0568, 0.8289], ["H", "2i", 0.3007, 0.2426, 0.0627], ["H", "2i", 0.3287, 0.9171, 0.5129], ["H", "2i", 0.3145, 0.4472, 0.3808], ["H", "2i", 0.3765, 0.2314, 0.369], ["Cu", "1a", 0, 0, 0], ["C", "2i", 0.0588, 0.7262, 0.4001], ["C", "2i", 0.0953, 0.3329, 0.5579], ["C", "2i", 0.1001, 0.246, 0.3781], ["C", "2i", 0.1906, 0.9482, 0.7153], ["C", "2i", 0.2052, 0.8683, 0.5394], ["C", "2i", 0.2584, 0.2998, 0.3172], ["O", "2i", 0.1662, 0.5928, -0.0052], ["O", "2i", 0.3167, 0.9045, 0.1613], ["O", "2i", 0.4456, 0.7109, 0.9605], ["O", "2i", 0.4648, 0.6733, 0.2596], ["Cl", "2i", 0.3498, 0.72, 0.0948]], "relaxed_in": "r²SCAN+rVV10", "starting_structure": "a measured one from the Crystallography Open Database"}, "values": {"filled_shells": {"N 2p": {"electrons_per_atom": 3.8, "centre_eV": -5.59, "lower_mark_eV": -9.6, "upper_mark_eV": -2.2}, "H 1s": {"electrons_per_atom": 0.6, "centre_eV": -6.31, "lower_mark_eV": -10.1, "upper_mark_eV": -3.4}, "Cu 3d": {"electrons_per_atom": 9.3, "centre_eV": -2.26, "lower_mark_eV": -4.5, "upper_mark_eV": -0.9}, "C 2p": {"electrons_per_atom": 2.8, "centre_eV": -5.4, "lower_mark_eV": -9.7, "upper_mark_eV": -1.9}, "O 2p": {"electrons_per_atom": 4.7, "centre_eV": -4.1, "lower_mark_eV": -8.8, "upper_mark_eV": -1.7}, "Cl 3p": {"electrons_per_atom": 1.4, "centre_eV": -8.62, "lower_mark_eV": -9.1, "upper_mark_eV": -6.6}}, "shares_within_0.3_eV_of_the_valence_band_top_percent": {"N 2p": 47, "Cu 3d": 33, "C 2p": 5, "H 1s": 4, "O 2p": 1, "the rest": 11}, "shares_within_0.3_eV_of_the_conduction_band_bottom_percent": {"Cu 3d": 56, "N 2p": 30, "C 2p": 3, "H 1s": 2, "the rest": 10}, "shares_of_the_highest_filled_state_percent": {"N 2p": 47, "Cu 3d": 32, "C 2p": 6, "H 1s": 4, "O 2p": 1, "the rest": 11}, "shares_of_the_lowest_empty_state_percent": {"Cu 3d": 56, "N 2p": 29, "C 2p": 2, "H 1s": 2, "the rest": 10}, "other_spins_edge_below_the_valence_band_top_eV": 0.73, "other_spins_edge_above_the_conduction_band_bottom_eV": 1.01, "top_and_bottom_have_opposite_spins": true}, "ground_state": {"method": "r²SCAN+rVV10", "program": "our DFT code", "energy_above_hull_meV_per_atom": 565, "magnetic_order": "ferromagnetic", "kind_of_order_is_decided_in_this_method": false}, "notes_on_the_results": {"notes": ["What a shell has below the lowest energy that is counted, as in the 2s bands of N, O and F, is left out, so its count can be short. That limit may run through a band here, so the marks and centres of H 1s may depend on it.", "The remaining notes are on the crystal's structure and ground state.", "Its volume ends 6% smaller than in the measured structure from which it began. The calculation leaves out thermal and zero-point expansion.", "The magnetic order is undecided, since the lowest states are too close to rank with confidence. The spins lie 7.6 Å or more apart and hardly couple, so they would be paramagnetic at all but the lowest temperatures."]}, "run_times": {"this_property": ["Our DFT code, r²SCAN+rVV10 single point with density of states (43 atoms, 4×4×4 k-mesh, 8×8×8 k-mesh for the density of states, spin-polarised): 3.3 min on 16 vCPUs (AMD EPYC)."]}}